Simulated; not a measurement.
{"material": "amorphous SiO₂/largely crystalline HfO₂ with an oxide layer of Zr, at 3.6×10¹⁴ cations/cm²", "family": "thinner and thicker dipole layers between amorphous silica and largely crystalline hafnia", "design": {"dopant": "Zr", "codopant": null, "share": 50, "cations": 4}, "added_cations_1e14_per_cm2": {"Zr": 3.63}, "method": "Learned potentials made this structure. NEP89 quenched the two films, and PET-MAD relaxed them, and then, with every mass set to 25 u, melted the middle of the stack at 5000 K, held it at 3200 K for 4.5 ps, cooled it to 1400 K in 9 ps and then to 100 K, and relaxed it. r²SCAN at 500 eV (PAW, Γ point, dipole correction) then relaxed it for up to 12 steps, towards 0.12 eV/Å. Atoms tagged 0 stayed where the potentials put them, and those tagged 2 moved as one body. The undoped stacks' and crystalline oxides' values were calculated beforehand in the DFT code, with the same PAW files. A threshold shift is the vacuum step of a blank, which is the same stack with a layer of HfO₂, less this stack's. The blank's layer has as many cations as this one. What HSE06 adds to the blank is taken from a blank with eight. No cell was tested for whether bonds still join the silica to the hafnia.", "check_against_measurements": "At this dose the method failed its check. With La, Al and Y, mean shifts from the blank were 0.165 V off, where predicting no shift gives 0.166, though the three came out in the measured order. From the stack with no layer, which wasn't the check's zero, they were 0.05 V off. The measured values were interpolated or scaled from other doses, and the other elements and quantities are unchecked at this one. No measured shift was compared for Zr.", "limits": "There is no silicon channel, gate metal or fixed charge, and the layer was put at the interface by hand. The potentials have no explicit long-range electrostatics. PET-MAD's energies favour large dipoles more than r²SCAN's do, so it probably exaggerates differences between layers. The slab's free faces can set its gap. The melt's height is fixed by an assumed volume for each oxide, which the added thickness mostly repeats.", "note": "This is one small glass. Its step scatters from glass to glass by 0.6 to 1.2 V, depending on the layer, so only the mean of many is a prediction. A state's shares are as the DFT code divides it among the atoms, and another division would give other shares.", "zero_of_the_shifts": "The blank only adds HfO₂ to HfO₂, which should shift nothing, yet its vacuum step lies 0.21 ± 0.05 V from that of the stack with no layer, for an unknown cause. So the zero of these shifts is unsure by about that much, and those from the blank were mostly more negative than the measured ones. This layer's mean shift is negative from the blank and positive from the stack with no layer, so the calculation doesn't show which way it moves a threshold.", "threshold_shift_of_all_cells_V": {"mean": -0.005, "standard_error": 0.066, "cells": 126, "mean_from_the_stack_with_no_layer": 0.207}, "left_out_of_the_mean_because": "the gap was under 0.2 eV", "r2SCAN": {"vacuum_step_hafnia_less_silica_eV": -3.623, "slab_gap_eV": 0.035, "highest_filled_state_shares": {"O": 0.95, "Si": 0.05, "Hf": 0.0, "Zr": 0.0}, "lowest_empty_state_shares": {"O": 0.4, "Si": 0.0, "Hf": 0.58, "Zr": 0.02}, "threshold_shift_V": 1.543, "largest_force_left_eV_per_angstrom": 0.109, "dopants": {"Zr": {"effective_coordination_number": 5.19, "oxygen_bond_angstrom": 2.084, "share_of_its_oxygens_on_Si": 0.42, "share_of_its_oxygens_on_Hf": 0.74}}, "Si_O_Si_bridges": 40, "oxygens_on_one_Si": 16, "O_O_bonds": 0}, "structure_from_the_learned_potentials": {"cell_angstrom": [10.5, 10.5, 28.0], "elements": "O O O O O Si O Si O O O O Si O Si O Si O Si O O O O Si O Si Si Si O Si O O O Si O Si Si O Si Si O O Si O O Si O Si O O O O O O O Si Si O O O O Si O O O O O O Si O O Si O Hf O O O O Hf Hf O O Hf O O Hf O O Hf O Hf O O O O O Hf O Hf O O O O O O O Hf O O O Hf Hf Hf O O Hf O Hf Hf O O O Hf Hf Hf O O O O O O Hf Hf Hf O O Hf O O O O O O Hf Zr O O Zr O Zr O O O O O Zr", "tags": "000101110101011001100000000101101110000000101101110011000101111110111101122221211211221121212222121122221221211221121212221111222112111211111212111111111111", "positions_angstrom": [[1.98, 3.914, 7.986], [7.871, 2.614, 8.104], [5.545, 5.747, 6.608], [4.463, 6.843, 9.159], [4.013, 0.08, 6.028], [0.087, 1.518, 16.127], [0.966, 5.252, 9.984], [7.597, 4.778, 11.082], [9.98, 6.447, 5.226], [5.32, 7.253, 14.222], [4.756, 4.007, 8.376], [1.306, 3.653, 14.374], [0.583, 4.335, 8.716], [5.792, 8.659, 10.615], [1.408, 8.26, 12.156], [0.914, 9.46, 8.966], [7.845, 2.907, 6.489], [6.26, 5.107, 10.217], [10.348, 9.874, 10.258], [8.814, 4.104, 5.968], [8.344, 1.584, 5.654], [6.611, 7.559, 8.285], [1.002, 4.284, 5.572], [5.262, 9.753, 6.644], [1.362, 9.98, 6.452], [8.335, 0.04, 6.176], [10.143, 5.045, 6.067], [4.801, 5.237, 9.506], [5.351, 8.254, 6.021], [4.265, 4.514, 15.554], [1.544, 1.008, 15.557], [2.798, 0.661, 8.28], [9.752, 9.33, 14.705], [5.846, 9.779, 11.769], [9.537, 2.288, 15.124], [9.176, 7.733, 5.865], [5.084, 4.227, 6.806], [10.095, 8.07, 7.161], [2.203, 3.553, 6.398], [0.196, 9.522, 7.517], [6.27, 3.27, 6.238], [4.989, 9.603, 8.231], [3.083, 1.418, 15.931], [9.394, 0.018, 7.431], [8.261, 3.328, 10.608], [2.446, 3.931, 13.284], [2.123, 1.965, 6.093], [2.189, 5.686, 10.941], [7.101, 9.784, 12.797], [3.584, 4.964, 10.546], [6.756, 10.362, 6.515], [8.835, 9.25, 5.247], [2.302, 7.31, 11.175], [5.546, 0.789, 11.268], [10.26, 2.956, 8.888], [2.582, 0.539, 6.68], [6.294, 7.138, 6.738], [0.954, 9.698, 11.504], [7.734, 7.048, 6.057], [10.44, 8.232, 17.216], [8.086, 7.448, 13.092], [9.072, 7.419, 11.746], [9.219, 8.699, 10.69], [8.651, 6.05, 10.948], [9.449, 0.812, 10.044], [10.331, 5.324, 7.669], [3.595, 3.044, 16.236], [1.788, 5.044, 12.357], [8.886, 2.327, 9.423], [5.387, 2.014, 19.127], [3.7, 4.014, 5.99], [5.38, 8.233, 9.096], [5.747, 9.391, 15.836], [1.754, 7.293, 21.246], [5.251, 0.61, 22.774], [0.003, 0.924, 20.947], [5.25, 3.417, 22.712], [2.224, 4.511, 18.621], [8.754, 2.043, 21.241], [3.102, 9.206, 18.354], [0.597, 2.889, 16.869], [1.751, 0.61, 22.769], [6.919, 3.679, 18.642], [6.731, 2.498, 16.967], [5.255, 8.67, 22.72], [5.254, 7.294, 21.25], [4.548, 9.692, 12.843], [7.711, 10.05, 18.1], [3.504, 9.959, 22.345], [0.055, 7.392, 12.455], [0.005, 9.961, 22.343], [7.178, 4.792, 12.668], [3.503, 0.925, 20.954], [8.754, 5.858, 22.771], [5.249, 5.857, 22.773], [7.007, 8.702, 20.768], [3.566, 2.803, 18.589], [0.003, 6.177, 20.951], [6.213, 0.466, 17.143], [2.304, 7.424, 18.925], [1.752, 5.857, 22.767], [3.503, 6.177, 20.951], [1.75, 3.417, 22.706], [7.003, 6.178, 20.958], [7.753, 7.454, 15.796], [3.497, 3.447, 20.756], [0.001, 4.706, 22.336], [5.175, 7.172, 19.099], [0.003, 8.697, 20.765], [10.255, 5.103, 17.505], [10.415, 4.383, 15.51], [3.499, 4.707, 22.337], [5.252, 2.043, 21.244], [8.82, 2.813, 19.026], [8.699, 7.744, 19.007], [7.005, 9.96, 22.349], [8.45, 4.681, 15.18], [1.752, 2.042, 21.238], [6.715, 8.409, 18.769], [1.756, 8.668, 22.715], [8.752, 3.419, 22.71], [10.498, 3.448, 20.753], [0.78, 8.268, 15.299], [4.197, 8.807, 14.666], [0.272, 3.576, 18.731], [1.712, 2.161, 19.187], [7.001, 3.451, 20.758], [7.003, 0.928, 20.96], [8.755, 8.669, 22.723], [3.704, 5.739, 16.446], [3.571, 0.914, 17.409], [7.001, 4.708, 22.342], [7.765, 9.263, 14.59], [3.581, 5.94, 18.411], [7.567, 5.462, 18.069], [8.758, 0.611, 22.771], [10.074, 9.581, 18.572], [1.451, 10.023, 18.854], [2.778, 8.738, 16.307], [5.167, 9.686, 18.458], [4.924, 4.403, 18.554], [3.512, 8.701, 20.764], [3.957, 0.693, 14.798], [8.754, 7.296, 21.251], [4.577, 1.433, 12.877], [6.067, 2.341, 13.724], [5.885, 4.53, 15.413], [6.951, 6.046, 14.221], [3.715, 4.592, 14.056], [7.413, 2.741, 15.061], [7.453, 0.628, 15.44], [2.118, 8.447, 13.663], [0.131, 6.421, 15.329], [3.003, 2.587, 12.586], [9.994, 0.505, 17.192], [8.975, 6.606, 17.192]]}, "structure_after_r2SCAN": {"cell_angstrom": [10.5, 10.5, 28.0], "elements": "O O O O O Si O Si O O O O Si O Si O Si O Si O O O O Si O Si Si Si O Si O O O Si O Si Si O Si Si O O Si O O Si O Si O O O O O O O Si Si O O O O Si O O O O O O Si O O Si O Hf O O O O Hf Hf O O Hf O O Hf O O Hf O Hf O O O O O Hf O Hf O O O O O O O Hf O O O Hf Hf Hf O O Hf O Hf Hf O O O Hf Hf Hf O O O O O O Hf Hf Hf O O Hf O O O O O O Hf Zr O O Zr O Zr O O O O O Zr", "tags": "000101110101011001100000000101101110000000101101110011000101111110111101122221211211221121212222121122221221211221121212221111222112111211111212111111111111", "positions_angstrom": [[1.98, 3.914, 7.986], [7.871, 2.614, 8.104], [5.545, 5.747, 6.608], [4.423, 6.836, 9.077], [4.013, 0.08, 6.028], [-0.198, 1.375, 15.723], [0.914, 5.259, 9.978], [7.568, 4.751, 11.023], [9.98, 6.447, 5.226], [5.113, 7.188, 13.999], [4.756, 4.007, 8.376], [1.141, 3.568, 14.099], [0.583, 4.335, 8.716], [5.775, 8.58, 10.564], [1.307, 8.311, 12.001], [0.914, 9.46, 8.966], [7.845, 2.907, 6.489], [6.215, 5.127, 10.214], [10.291, 9.899, 10.182], [8.814, 4.104, 5.968], [8.344, 1.584, 5.654], [6.611, 7.559, 8.285], [1.002, 4.284, 5.572], [5.262, 9.753, 6.644], [1.362, 9.98, 6.452], [8.335, 0.04, 6.176], [10.143, 5.045, 6.067], [4.77, 5.251, 9.467], [5.351, 8.254, 6.021], [4.06, 4.34, 15.24], [1.27, 0.887, 15.168], [2.798, 0.661, 8.28], [9.581, 9.323, 14.482], [5.755, 9.791, 11.6], [9.292, 2.22, 14.723], [9.176, 7.733, 5.865], [5.084, 4.227, 6.806], [10.095, 8.07, 7.161], [2.203, 3.553, 6.398], [0.196, 9.522, 7.517], [6.27, 3.27, 6.238], [4.989, 9.603, 8.231], [2.795, 1.29, 15.598], [9.394, 0.018, 7.431], [8.243, 3.322, 10.57], [2.251, 3.838, 12.979], [2.123, 1.965, 6.093], [2.151, 5.76, 10.862], [7.004, 9.847, 12.623], [3.549, 5.028, 10.524], [6.756, 10.362, 6.515], [8.835, 9.25, 5.247], [2.19, 7.392, 11.004], [5.406, 0.763, 11.032], [10.26, 2.956, 8.888], [2.582, 0.539, 6.68], [6.294, 7.138, 6.738], [0.845, 9.772, 11.467], [7.734, 7.048, 6.057], [10.207, 8.115, 16.87], [7.93, 7.454, 12.952], [8.979, 7.435, 11.653], [9.166, 8.697, 10.602], [8.62, 6.025, 10.909], [9.398, 0.82, 10.018], [10.331, 5.324, 7.669], [3.364, 2.9, 15.941], [1.744, 5.203, 12.317], [8.881, 2.327, 9.39], [5.128, 1.833, 18.718], [3.7, 4.014, 5.99], [5.347, 8.219, 9.039], [5.562, 9.374, 15.579], [1.475, 7.114, 20.855], [4.972, 0.431, 22.382], [-0.276, 0.744, 20.556], [4.971, 3.238, 22.32], [1.961, 4.346, 18.253], [8.475, 1.864, 20.85], [2.849, 9.072, 18.067], [0.321, 2.731, 16.503], [1.472, 0.431, 22.378], [6.66, 3.618, 18.277], [6.482, 2.459, 16.637], [4.976, 8.491, 22.329], [4.976, 7.115, 20.859], [4.426, 9.663, 12.611], [7.494, 9.938, 17.839], [3.225, 9.779, 21.954], [-0.044, 7.462, 12.424], [-0.274, 9.781, 21.952], [7.159, 4.678, 12.616], [3.224, 0.745, 20.562], [8.475, 5.678, 22.38], [4.97, 5.677, 22.382], [6.728, 8.523, 20.377], [3.291, 2.654, 18.224], [-0.276, 5.997, 20.56], [6.017, 0.427, 16.925], [2.006, 7.254, 18.584], [1.473, 5.677, 22.376], [3.224, 5.998, 20.56], [1.471, 3.238, 22.315], [6.724, 5.999, 20.567], [7.485, 7.441, 15.612], [3.218, 3.267, 20.365], [-0.278, 4.527, 21.945], [4.874, 7.039, 18.702], [-0.276, 8.518, 20.374], [10.076, 4.972, 17.2], [10.202, 4.267, 15.197], [3.22, 4.528, 21.946], [4.973, 1.863, 20.853], [8.534, 2.664, 18.651], [8.459, 7.615, 18.649], [6.726, 9.781, 21.958], [8.226, 4.681, 15.09], [1.473, 1.863, 20.846], [6.458, 8.227, 18.326], [1.478, 8.489, 22.324], [8.473, 3.239, 22.319], [10.219, 3.269, 20.362], [0.558, 8.145, 14.973], [4.014, 8.769, 14.416], [-0.003, 3.395, 18.354], [1.44, 1.999, 18.812], [6.722, 3.272, 20.367], [6.724, 0.748, 20.569], [8.476, 8.49, 22.332], [3.399, 5.565, 16.058], [3.227, 0.771, 17.082], [6.722, 4.528, 21.951], [7.591, 9.264, 14.392], [3.281, 5.791, 18.024], [7.332, 5.387, 17.774], [8.479, 0.432, 22.38], [9.8, 9.45, 18.221], [1.184, 9.871, 18.545], [2.575, 8.596, 16.05], [4.934, 9.563, 18.138], [4.653, 4.274, 18.222], [3.233, 8.521, 20.372], [3.69, 0.621, 14.461], [8.476, 7.117, 20.86], [4.271, 1.398, 12.519], [5.76, 2.247, 13.461], [5.678, 4.462, 15.175], [6.759, 6.034, 14.06], [3.646, 4.248, 13.71], [7.156, 2.697, 14.713], [7.251, 0.621, 15.21], [2.032, 8.455, 13.483], [-0.128, 6.31, 15.042], [2.653, 2.521, 12.151], [9.744, 0.388, 16.837], [8.793, 6.46, 16.849]]}, "run_times": ["melt and quench of 2 cells with the learned potential PET-MAD, 64 runs (156 atoms): 1,876 to 5,556 s each on 4 vCPUs (AMD EPYC, Intel Xeon).", "r²SCAN relaxation, 128 runs (156 atoms): 100 to 693 s each on 16 vCPUs (AMD EPYC, Intel Xeon).", "HSE06 single point, 4 runs (156 atoms): 367 to 879 s each on 16 vCPUs (AMD EPYC, Intel Xeon)."]}